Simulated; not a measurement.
{"formula": "RbOH", "space_group": "Cmc2_1", "property": "surface energy and band edges", "of": {"face": "(0 1 0)", "termination": "H, with O at 0.72 Å beneath it as cut"}, "method": {"name": "r²SCAN on a slab, with HSE06 for the band edges that are marked so", "program": "dft", "known_error": "In our tests on ten faces, ionisation energies were on average 0.4 eV off in HSE06 and 0.8 in r²SCAN, and up to 1.1 and 1.7 too low (MgO), and seven faces' affinities 0.3 and 0.4 eV off on average, and up to 0.9 and 1.2; the surface energy is untested."}, "notes": ["The slab is bare and stoichiometric. A learned potential (PET-OMat) chose its cut and starting positions, from which r²SCAN relaxed it, with its middle held. A reconstruction may have been missed.", "The remaining notes are on the crystal's structure and ground state.", "The gap in r²SCAN is typically 20 to 30% too narrow, by our tests."], "caution": "Some of these results are doubtful; see the notes after them.", "values": {"surface_energy_J_per_m2": 0.12, "ionisation_energy_eV": 3.89, "electron_affinity_eV": -0.44, "ionisation_energy_hse06_eV": 4.67, "electron_affinity_hse06_eV": -0.65, "tensile_surface_stress_averaged_over_directions_N_per_m": 0.1, "outer_atoms_move_out_from_slab_middle_A": {"H": 0.12}}, "structure": {"cell": {"a": 4.121, "b": 10.845, "c": 4.217}, "sites": [["Rb", "4a", 0, 0.1381, 0], ["O", "4a", 0, 0.3995, 0.0232], ["H", "4a", 0, 0.4656, 0.8678]], "relaxed_in": "r²SCAN", "starting_structure": "a calculated one from the Materials Project", "slab": {"atoms": 24, "thickness_A": 21.7, "surface_cell": {"a": 4.12, "b": 4.22, "gamma": 90.0}}}, "ground_state": {"method": "r²SCAN", "program": "dft", "energy_above_hull_meV_per_atom": 0, "magnetic_order": "none"}, "notes_on_the_results": {"notes": ["The face is weakly bound and r²SCAN lacks long-range dispersion forces, so its surface energy may be too low.", "The slab's lowest empty level lies 1.0 eV below the crystal's conduction band. It isn't counted as a state of the face, since it is bound by under 0.7 eV, if at all, and so probably spreads into the vacuum.", "The cut breaks only long contacts and hydrogen bonds, 23.0 Rb–O (3.31 Å) and 11.5 H···O (2.06 Å) per nm², for the two new faces together."]}, "run_times": {"this_property": ["The learned potential PET-OMat, first guess at the structure, which DFT may not use (6 atoms): 7 s on 4 vCPUs (Intel Xeon).", "The learned potential PET-OMat, screening and relaxations of candidate slabs, 3 runs (at most 128 atoms): from 70 s (1 face) to 2.5 min (12 faces) on 16 vCPUs, summing to 5.2 min.", "r²SCAN relaxation in a fixed cell (18 atoms, 16 k-points, cell with vacuum, 4 steps): 15 s on 4 vCPUs (AMD EPYC).", "r²SCAN relaxation in a fixed cell, 5 runs (cell with vacuum): from 11 s (24 atoms, 16 k-points, 4 steps) to 18 s (42 atoms, 8 k-points, 5 steps) on 16 vCPUs (AMD EPYC), summing to 69 s.", "r²SCAN single point, 10 runs: from 5 s (6 atoms, 5×5×5 k-mesh) to 32 s (24 atoms, 25 k-points, cell with vacuum) on 4 vCPUs (AMD EPYC), summing to 2.5 min.", "r²SCAN single point, 2 runs (cell with vacuum): 14 s (36 atoms, 20 k-points) and 17 s (42 atoms, 15 k-points) on 16 vCPUs (AMD EPYC).", "r²SCAN single point with band energies, 3 runs (cell with vacuum): from 16 s (24 atoms, 25 k-points, bands at 39 k-points) to 39 s (42 atoms, 15 k-points, bands at 26 k-points) on 16 vCPUs (AMD EPYC), summing to 74 s.", "r²SCAN single point with band energies, 2 runs (6 atoms, bands at 1 k-point): 4 s (75 k-points) and 5 s (72 k-points) on 4 vCPUs (AMD EPYC).", "HSE06 single point with band energies (6 atoms, 75 k-points, bands at 3 k-points): 6 s on 16 vCPUs (AMD EPYC).", "HSE06 single point, 3 runs (cell with vacuum): from 10 s (18 atoms, 9 k-points) to 24 s (30 atoms, 6 k-points) on 16 vCPUs (AMD EPYC), summing to 54 s.", "Together these used 2.6 vCPU-hours.", "These runs were for 3 cuts of its faces together."]}}